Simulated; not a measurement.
{"film": "hydrogenated amorphous silicon, with 10% H", "guest": "Pt", "method": "Plane-wave PAW DFT in our DFT code, at Γ, in fixed periodic cells with one added atom of the guest. Many starts were proposed by a learned potential, and r²SCAN found every structure here, with a cutoff of 330 eV, coarse grids and a held total spin. Energies are single points at those structures, with a free spin and the program's search for lower electronic states, in r²SCAN, r²SCAN+rVV10 and PBEsol at 570 eV, and in HSE06 and DD-PBE0 at 510 eV. (The cutoffs are smooth, and the program's warnings quote their upper ends, 10% higher.) Another method may prefer another site, spin or path than r²SCAN's. DD-PBE0 is PBE0 with 1/ε∞ of exact exchange, here 0.09. A full shell with a wide gap was tested for a magnetic state only in r²SCAN. There is no spin–orbit coupling, and no thermal or zero-point term. A cell's highest filled and lowest empty Kohn–Sham levels are given where they lie at the guest, shifted for its images, which can put them outside the gap.", "cells": "The film is modelled by 6 periodic cells, with no surface, which were chosen from 20 for a low energy, a wide gap and few dangling bonds. First learned NEP potentials quenched them from the melt at a median rate of about 20 K/ps and a chosen density, with springs against gas molecules, and the learned PET-MAD-S 1.6 annealed those. r²SCAN, in an earlier build of our DFT code, then aged each by keeping whichever of over 100 local disturbances lowered it, and r²SCAN+rVV10 relaxed it to zero stress. This record uses 3 of them.", "check_against_measurements": "We found no measured energy of solution or charge level to check these against. Ten ions' bonds in silica, two silicate glasses and As₂Se₃ were a mean of 3.7% from those in X-ray absorption, and mostly too long, which missed our mark of 3%. The measured ions have compensating charges nearby, which these lack, and six are in a glass of another composition.", "known_errors": "Cells scatter by a median 0.14 eV, and in 10 trials another seed's first search moved the stablest energy by a mean of 0.15 eV (each about 6% of a typical one), and at worst by 0.65 eV. In cells four times as large, 9 energies at charge +1 moved by a mean of 0.02 eV (about 1%), 16 at +2 by 0.10 eV (2%), and 10 at higher charges by 0.25 eV (5%), and at worst by 0.53 eV. About a tenth of charged sites have a potential that is centred away from the guest, and can be further off. VASP's r²SCAN, at the same structures, differed from 21 energies of solution by a mean of 0.04 eV (1.5%). A search twice as hard found a site over 0.1 eV lower for 16 of 81 charges, and ended that much higher for 3. Real films have rarer and deeper sites, and other defects, than a few small cells do, and their density may differ.", "film_alone": {"atoms_in_a_cell": {"H": 12, "Si": 108}, "density_g_per_cm3": 2.16, "r²SCAN_permittivity_at_Γ_as_a_median_of_three_cells": {"static": 11.52, "optical": 11.04}, "gap_at_Γ_eV": {"r²SCAN": 1.27, "r²SCAN+rVV10": 1.26, "PBEsol": 1.04, "HSE06": 1.65, "DD-PBE0": 1.51}}, "definitions": "An energy of solution is that of moving one atom from its own crystal (fcc Pt, relaxed in each semilocal method on a dense mesh), or from the vacuum, to the lowest site found in a cell. Any electrons go to or from the middle of that method's gap. A real contact sets another Fermi level, and each eV higher adds the charge × 1 eV, so a negative energy needn't mean that the metal dissolves. A charge is the whole cell's, and needn't be the guest's oxidation state. Its images are corrected by Kumagai and Oba's scheme. Charges from −1 to +4 were tried. A learned potential relaxed over 100 starts in a cell, in its voids and its bonds, and at each charge r²SCAN relaxed the lowest few and some others. The guest replaces no atom, so a slow reaction with the film could end lower. A charge has values only if r²SCAN leaves no loose electron, hole or spin in the film in at least half of the cells, though the film's own bonds may take up or give a pair of electrons. A level under 0 or over the gap lies in a band. Two of the film's atoms count as bonded up to 0.33 Å over their covalent radii's sum, unless both are Si, Ge, B or P and they share two or more N, O or C neighbours. A bond is listed as broken or made only if their distance also changes by over 0.5 Å, and a metal's contacts with metals, Si or Ge aren't listed.", "stablest_charge_at_mid-gap": {"r²SCAN": "0", "r²SCAN+rVV10": "0", "PBEsol": "0", "HSE06": "0", "DD-PBE0": "0"}, "its_mean_energy_of_solution_eV": {"from_its_crystal": {"r²SCAN": -1.67, "r²SCAN+rVV10": -1.62, "PBEsol": -1.64}, "from_the_free_atom": {"r²SCAN": -7.34, "r²SCAN+rVV10": -7.73, "PBEsol": -8.05, "HSE06": -6.64, "DD-PBE0": -6.87}}, "references'_moments_μB": {"the_free_atom": 2.0}, "mean_charge_levels_over_the_valence_edge_eV": {"r²SCAN": {"+2/0": -0.06, "0/−1": 0.82}, "r²SCAN+rVV10": {"+2/0": -0.05, "0/−1": 0.79}, "PBEsol": {"+2/0": -0.06, "0/−1": 0.78}, "HSE06": {"+2/0": 0.14, "0/−1": 1.14}, "DD-PBE0": {"+2/0": 0.12, "0/−1": 0.98}}, "methods_agree_on": {"the_stablest_charge": true, "the_sign_from_its_crystal": true, "the_sign_from_the_free_atom": true}, "by_charge": {"−1": {"mean_from_its_crystal_eV": {"r²SCAN": -1.48, "r²SCAN+rVV10": -1.45, "PBEsol": -1.38}, "mean_from_the_free_atom_eV": {"r²SCAN": -7.15, "r²SCAN+rVV10": -7.56, "PBEsol": -7.79, "HSE06": -6.32, "DD-PBE0": -6.64}, "r²SCAN_lowest_sites": {"cell 1": {"from_its_crystal_eV": -1.37, "charge_correction_in_that_eV": 0.12, "film's_bonds_changed": {"broken": {"Si–Si": 2}}, "neighbours_Å": "Si 2.34, Si 2.35, Si 2.37, Si 2.41, Si 2.63, Si 3.04", "cell's_moment_μB": 1.0, "guest's_Hirshfeld_moment_μB": 0.06, "atoms_within_3.6_Å_of_the_guest_xyz": "Si -0.01 1.74 1.57; Si 0.47 -0.88 2.13; Si -2.34 -0.22 -0.32; Si 1.90 -0.64 -1.34; Si -1.19 -0.74 -2.23; Si 0.41 -2.41 -1.81; Si -0.40 3.47 0.08; Si 0.62 2.92 -1.93"}, "cell 2": {"from_its_crystal_eV": -1.73, "charge_correction_in_that_eV": 0.12, "film's_bonds_changed": {"broken": {"Si–Si": 5}, "made": {"Si–Si": 4}}, "neighbours_Å": "Si 2.35, Si 2.37, Si 2.44, Si 2.45, Si 2.48, Si 2.48", "cell's_moment_μB": 1.0, "guest's_Hirshfeld_moment_μB": 0.09, "atoms_within_3.6_Å_of_the_guest_xyz": "Si -2.29 0.51 -0.09; Si 0.37 -2.31 -0.38; Si 0.99 2.16 0.55; Si -1.20 -0.60 2.05; Si -0.51 0.09 -2.42; Si 1.01 0.29 2.25; Si 1.40 2.73 -1.73"}, "cell 3": {"from_its_crystal_eV": -1.35, "charge_correction_in_that_eV": 0.12, "film's_bonds_changed": {"broken": {"Si–Si": 2}, "made": {"Si–Si": 1}}, "neighbours_Å": "Si 2.36, Si 2.41, Si 2.42, Si 2.44", "cell's_moment_μB": 1.0, "guest's_Hirshfeld_moment_μB": 0.17, "atoms_within_3.6_Å_of_the_guest_xyz": "Si 0.76 2.03 0.94; Si 0.26 -0.26 2.38; Si -1.47 0.39 -1.89; Si 1.72 -1.09 -1.34; H -0.58 0.87 -3.02; H -2.28 -1.88 1.48; Si -2.08 -0.79 2.47; Si 1.36 3.10 -1.12"}}}, "0": {"mean_from_its_crystal_eV": {"r²SCAN": -1.67, "r²SCAN+rVV10": -1.62, "PBEsol": -1.64}, "mean_from_the_free_atom_eV": {"r²SCAN": -7.34, "r²SCAN+rVV10": -7.73, "PBEsol": -8.05, "HSE06": -6.64, "DD-PBE0": -6.87}, "r²SCAN_lowest_sites": {"cell 1": {"from_its_crystal_eV": -1.77, "film's_bonds_changed": {"broken": {"Si–Si": 2}}, "neighbours_Å": "Si 2.26, Si 2.35, Si 2.41, Si 2.41, Si 2.57", "cell's_moment_μB": 0, "atoms_within_3.6_Å_of_the_guest_xyz": "Si 0.07 -0.92 2.06; Si -0.02 1.79 1.53; Si 1.83 -0.63 -1.43; Si -2.37 -0.18 -0.39; Si -1.11 -0.63 -2.23; Si 0.35 -2.43 -1.92; Si -0.44 3.47 -0.01"}, "cell 2": {"from_its_crystal_eV": -1.97, "film's_bonds_changed": {"broken": {"Si–Si": 5}, "made": {"Si–Si": 4}}, "neighbours_Å": "Si 2.37, Si 2.37, Si 2.44, Si 2.47, Si 2.50, Si 2.53", "cell's_moment_μB": 0, "atoms_within_3.6_Å_of_the_guest_xyz": "Si -2.33 0.46 -0.05; Si 0.33 -2.32 -0.39; Si -1.27 -0.53 2.01; Si -0.51 0.06 -2.42; Si 1.01 2.20 0.63; Si 1.02 0.40 2.28; Si 1.40 2.70 -1.69"}, "cell 3": {"from_its_crystal_eV": -1.27, "film's_bonds_changed": {"broken": {"Si–Si": 2}}, "neighbours_Å": "Si 2.32, Si 2.33, Si 2.37, Si 2.42, Si 2.55", "cell's_moment_μB": 0, "atoms_within_3.6_Å_of_the_guest_xyz": "Si -0.68 -1.92 1.12; Si -0.46 2.29 0.04; Si -0.65 -1.05 -2.03; Si 1.77 0.88 1.40; Si -1.74 1.06 -1.53; H 3.12 -0.22 -0.60; Si 1.63 -1.48 -2.44; Si 3.07 -1.03 0.68; Si 2.08 -2.78 -0.52"}}}, "+2": {"mean_from_its_crystal_eV": {"r²SCAN+rVV10": -0.25, "PBEsol": -0.48}, "mean_from_the_free_atom_eV": {"r²SCAN": -5.95, "r²SCAN+rVV10": -6.36, "PBEsol": -6.9, "HSE06": -5.26, "DD-PBE0": -5.6}, "r²SCAN_lowest_sites": {"cell 1": {"from_its_crystal_eV": -0.65, "charge_correction_in_that_eV": 0.43, "film's_bonds_changed": {"broken": {"Si–Si": 2}, "made": {"Si–Si": 1}}, "neighbours_Å": "Si 2.37, Si 2.39, Si 2.41, Si 2.58, Si 2.63, Si 2.94", "cell's_moment_μB": 0, "atoms_within_3.6_Å_of_the_guest_xyz": "Si -0.86 -2.17 -0.43; Si -0.87 0.97 -2.00; Si -1.55 0.32 1.83; Si 0.72 -0.03 2.48; Si 2.47 0.37 0.81; Si 2.46 -1.36 -0.88; Si -0.92 3.02 -0.91; Si 1.14 -3.31 -0.57"}, "cell 2": {"from_its_crystal_eV": -0.5, "charge_correction_in_that_eV": 0.46, "film's_bonds_changed": {"broken": {"Si–H": 1, "Si–Si": 1}, "made": {"Si–Si": 1}}, "neighbours_Å": "H 1.62, Si 2.38, Si 2.39, Si 2.41, Si 2.49, Si 2.49, Si 2.54", "cell's_moment_μB": 0, "atoms_within_3.6_Å_of_the_guest_xyz": "H -0.33 -1.50 0.53; Si 1.86 -0.30 -1.45; Si -1.17 0.95 1.85; Si 2.04 -0.05 1.28; Si -2.37 0.74 -0.21; Si 0.39 2.41 -0.53; Si -0.44 -1.07 -2.25; H -1.03 2.42 2.02; H 0.44 3.28 0.68; Si -1.78 2.67 -1.43; H -2.29 -2.53 0.90"}, "cell 3": {"charge_correction_in_that_eV": 0.24, "film's_bonds_changed": {"broken": {"Si–Si": 1}}, "neighbours_Å": "Si 2.30, Si 2.32, Si 2.40, Si 2.45, Si 2.71", "cell's_moment_μB": 0, "atoms_within_3.6_Å_of_the_guest_xyz": "Si 2.03 1.06 -0.23; Si -1.09 -1.71 -1.12; Si -0.44 -1.80 1.53; Si -0.58 1.89 -1.44; Si 1.17 1.41 1.98; Si 2.90 -1.19 -0.56; Si 0.78 -0.62 3.12; Si -1.89 2.80 0.35; H -0.01 -3.21 1.32; H 3.02 -1.73 0.83"}}}}, "charges_with_no_value": {"+1": "In r²SCAN much of the spin lies in the film, away from the guest, in most or all of the cells.", "+3": "In r²SCAN a hole lies in the film, or in a new bond between its anions, in most or all of the cells.", "+4": "In r²SCAN a hole lies in the film, or in a new bond between its anions, in most or all of the cells."}, "doubts": ["Some of these results are doubtful; see the notes after them."], "notes_on_the_results": {"doubts": ["At charge +2 in cell 3, in r²SCAN, r²SCAN+rVV10, PBEsol, HSE06 and DD-PBE0, a hole lies in the film, or in a new bond between its anions.", "At charge +2 in cell 3, the film ends 1.05 eV lower in r²SCAN once the guest is taken out again, and that gain isn't counted."]}, "run_times": ["the guest's starting places, by geometry alone, 3 runs: 9 to 15 s each on 4 vCPUs (AMD EPYC 9755).", "relaxations with a learned potential, and not DFT, 36 runs (121 atoms): 4 to 24 s each on one shared H100.", "relaxations at each charge, in r²SCAN at the searches' cutoff, in our DFT code, 3 runs (121 atoms): 194 to 303 s each on one H100.", "single points in r²SCAN, then r²SCAN+rVV10, then PBEsol, with the search for lower states, in our DFT code, 12 runs (120 to 121 atoms): 88 to 530 s each on 8 vCPUs (AMD EPYC, AMD EPYC 9755).", "single points in HSE06, then DD-PBE0, with the search for lower states, in our DFT code, 3 runs (120 atoms): 24 to 35 s each on one H200.", "relaxations of the film with the guest taken out, in r²SCAN at the searches' cutoff, in our DFT code, 3 runs (120 atoms): 1,354 to 1,696 s each on 4 vCPUs (AMD EPYC 9755).", "single points in r²SCAN, with the search for lower states, in our DFT code, 3 runs (120 atoms): 101 to 274 s each on 8 vCPUs (AMD EPYC 9755).", "single points in HSE06, then DD-PBE0, with the search for lower states, in our DFT code, 9 runs (121 atoms): 23 to 44 s each on one H100.", "the free atom in r²SCAN, in our DFT code (1 atoms): 597 s on 8 vCPUs (Intel Xeon).", "the free atom in r²SCAN+rVV10, in our DFT code (1 atoms): 1,055 s on 8 vCPUs (Intel Xeon).", "the free atom in PBEsol, in our DFT code (1 atoms): 42 s on 8 vCPUs (AMD EPYC).", "the free atom in HSE06, in our DFT code (1 atoms): 280 s on 8 vCPUs (Intel Xeon).", "the free atom in DD-PBE0, in our DFT code (1 atoms): 92 s on 8 vCPUs (AMD EPYC 9755).", "the guest's own crystal, relaxed in r²SCAN, in our DFT code (1 atoms): 18 s on 8 vCPUs (Intel Xeon).", "the guest's own crystal, relaxed in r²SCAN+rVV10, in our DFT code (1 atoms): 19 s on 8 vCPUs (Intel Xeon).", "the guest's own crystal, relaxed in PBEsol, in our DFT code (1 atoms): 13 s on 8 vCPUs (Intel Xeon)."]}